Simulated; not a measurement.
{"formula": "NiVTe", "space_group": "P-3m1", "property": "band gap", "method": {"name": "HSE06, without phonons or spin–orbit coupling", "program": "dft", "known_error": "In our tests on 44 magnetic insulators of 3d metals, HSE06 missed the measured gap, mostly an edge of absorption, by 0.7 eV on average, and was usually too wide."}, "notes": ["The least direct gap is taken within one spin.", "Spin–orbit coupling, which is left out, may narrow or close this gap.", "In our tests on 257 tellurides, it took 0.2 eV off the gap in the median, and up to 0.6.", "HSE06's band edges were sought on its k-mesh, at points where the ground state's bands lie at or near their edges, and where its own levels pointed to a narrower gap. So a place that symmetry doesn't fix is usually taken from those bands, and is only rough.", "HSE06 can open a false gap in a magnetic chalcogenide, pnictide or intermetallic compound of V, Cr, Fe, Co or Ni that is really a metal, or make a real gap far too wide: in one of our tests three times the measured one.", "HSE06 with spin–orbit coupling isn't set up here for magnets.", "Coordinates of k are in the reciprocal axes of the conventional cell.", "The remaining notes are on the crystal's structure and ground state.", "r²SCAN+rVV10 can give a metal moments that are too large, or that the real one lacks, and can choose the wrong order."], "values": {"band_gap_eV": 0.17, "gap_type": "indirect", "valence_top_at": "A", "conduction_bottom_at": "near k = (0.43, 0, 0)", "least_direct_gap_eV": 0.29, "least_direct_gap_at": "A", "band_gap_with_spin_orbit_eV": null}, "structure": {"cell": {"a": 4.072, "c": 7.752}, "sites": [["Ni", "2c", 0, 0, 0.1574], ["V", "2d", "1/3", "2/3", 0.0634], ["Te", "2d", "1/3", "2/3", 0.7054]], "relaxed_in": "r²SCAN+rVV10", "starting_structure": "a calculated one from the Alexandria database"}, "ground_state": {"method": "r²SCAN+rVV10", "program": "dft", "energy_above_hull_meV_per_atom": 157, "band_gap_eV": 0.0, "band_gap_with_spin_orbit_eV": 0.0, "magnetic_order": "ferrimagnetic", "kind_of_order_is_decided_in_this_method": false}, "notes_on_the_results": {"notes": ["Both edges belong to the majority spin."]}, "run_times": {"this_property": ["HSE06 single point with band energies, 4 runs (6 atoms, 196 k-points, spin-polarised): from 74 s (bands at 4 k-points) to 91 s (bands at 6 k-points) on 16 vCPUs (AMD EPYC), summing to 5.6 min.", "PBEsol+U single point, 4 runs (6 atoms, 36 k-points, spin-polarised): 7 to 34 s each on 4 vCPUs (AMD EPYC), summing to 58 s.", "PBEsol+U search for the lowest filling of the orbitals (6 atoms, 36 k-points, spin-polarised, light settings): 46 s on 4 vCPUs (AMD EPYC).", "Together these used 97 vCPU-minutes."]}}